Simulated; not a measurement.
{"formula": "Y4NiAg3", "space_group": "P4/mmm", "property": "Bader charges", "method": {"name": "r²SCAN, with Bader's analysis of the density", "program": "our DFT code", "known_error": "In our tests on over 100 crystals, our DFT code's and VASP's mean charges of an element differed by 0.01 e in the median, and by about 0.3 e at most, in perchlorates, where our DFT code's match a calculation with all the electrons."}, "notes": ["Sites are numbered by element in the order of the structure's list, and are given only where an element's atoms differ by 0.05 e or more.", "A Bader charge is not an oxidation state: in a salt it's usually smaller, and in an alloy it also counts how the atoms share the space.", "Our own script averages the atoms' charges, and gives any maximum of the density on a bond between two like atoms of a non-metal or metalloid to those atoms.", "Electrons between the atoms, as in an electride, count as an atom's unless the density has a maximum there."], "values": {"mean_charges_e": {"Y": 1.56, "Ni": -1.67, "Ag": -1.52}, "charges_of_unlike_sites_e": {"Ag1": -1.58, "Ag2": -1.5}, "mean_basin_volumes_Å3": {"Y": 16.8, "Ni": 25.2, "Ag": 29.4}}, "structure": {"cell": {"a": 3.535, "c": 14.474}, "sites": [["Y", "2g", 0, 0, 0.1116], ["Y", "2g", 0, 0, 0.3712], ["Ni", "1c", 0.5, 0.5, 0], ["Ag", "1d", 0.5, 0.5, 0.5], ["Ag", "2h", 0.5, 0.5, 0.2428]], "relaxed_in": "r²SCAN", "starting_structure": "a calculated one from the Alexandria database"}, "ground_state": {"method": "r²SCAN", "program": "our DFT code", "energy_above_hull_meV_per_atom": 26, "magnetic_order": "none"}, "run_times": {"this_property": ["Our DFT code, r²SCAN single point with Bader charges (8 atoms, 484 k-points): 27 s on 4 vCPUs (AMD EPYC)."]}}